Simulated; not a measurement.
{"formula": "KPt2S3", "space_group": "R-3m", "property": "self-trapping of a carrier as a small polaron", "of": {"carrier": "hole"}, "method": {"name": "r²SCAN supercell at one k-point, searched from several distortions in PBEsol, with the carrier's self-interaction avoided by taking its energy from an orbital of the distorted, neutral cell and its forces from a run with a twentieth of it", "program": "VASP 6.6.1, with our DFT code for the permittivities", "known_error": "In 34 cases in oxides and halides, of which only three were free holes, it agreed with measurement on whether a carrier traps itself."}, "notes": ["The supercell has 48 atoms, and its images lie 10.4 Å apart. In that cell, at one mean-value k-point, away from Γ, VASP relaxed three starting distortions with PBEsol, in which none bound the hole, and then the likeliest of them with r²SCAN. In r²SCAN, at that k-point, the undistorted cell's highest filled orbital is 60% on Pt and 39% on S, counting only what lies within spheres about the atoms.", "A starting distortion around a single atom was calculated for Pt and S, and for no other element. Much of the valence-band top lies on Pt.", "The values leave out spin–orbit coupling.", "The remaining notes are on the crystal's structure and ground state.", "The gap in r²SCAN is typically 20 to 30% too narrow, by our tests."], "values": {"trapping_energy_eV": 0.0}, "structure": {"cell": {"a": 7.087, "c": 19.208}, "sites": [["K", "6c", 0, 0, 0.194], ["Pt", "3a", 0, 0, 0], ["Pt", "9e", 0.5, 0, 0], ["S", "18h", 0.1704, 0.8296, 0.0613]], "relaxed_in": "r²SCAN", "starting_structure": "a measured one from the Crystallography Open Database"}, "ground_state": {"method": "r²SCAN", "program": "our DFT code", "energy_above_hull_meV_per_atom": 0, "magnetic_order": "none"}, "notes_on_the_results": {"notes": ["No self-trapped hole was found. From the likeliest starting structure it spread too far to count as localised in both functionals, even when the forces that it exerts on the atoms were artificially increased. So the trapping energy is given as 0. A large polaron, wider than the cell, isn't ruled out."]}, "run_times": {"this_property": ["Our DFT code, r²SCAN single point (12 atoms, 50 k-points): 4 s on 4 vCPUs (Intel Xeon 6975P-C).", "Our DFT code, r²SCAN DFPT Γ-point phonons, permittivity and Born charges with their ground state (12 atoms, 108 k-points, further k-points of its own for the field's response): 56 s on 16 vCPUs (AMD EPYC)."]}}